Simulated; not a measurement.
{"material": "P4₂/mnm MoO₂(001) on Fm-3m HfN(100)", "family": "joints between two conductors", "design": {"substrate": "HfN", "film": "MoO2 P4_2/mnm", "fit": 1}, "method": "One abrupt interface between two stoichiometric slabs in vacuum, at 0 K, with the film strained to the substrate. Indices are on the axes of each space group's standard setting. Each crystal was relaxed beforehand in r²SCAN+rVV10 in VASP. The learned potential PET-MAD ranked its faces and endings, and with D3 chose the arrangement, and but for magnetic metals and some other magnets set the film's thinning and inner displacements and each slab's far face, which DFT holds as they are. r²SCAN+rVV10 in our DFT code (PAW, 480 eV, dipole correction) relaxed up to 6 Å on each side of the interface, and the same atoms of each slab alone, for up to three pairs of endings. The values are those of the pair with the highest work of separation less the cost of its two cuts, which is the potential's less what the bare slabs gain in DFT.", "check_against_measurements": {"summary": "The works were compared with published values for 30 pairs. The 6 pairs of solid elements, whose values rest on estimated surface energies, were 0.27 J/m² off (root mean square), but the 24 of a metal on a carbide, nitride or boride, mostly measured as liquid drops and then raised by 28% (the median by which the solid metals' calculated surface energies exceed their liquids' measured surface tensions), were 1.3 J/m² too high on average, and their differences hardly beat predicting none (1.15 against 1.26 J/m²). The work functions of 41 faces, nearly all of elements, were 0.31 eV off, and 0.11 eV too low on average. Works between other compounds, and the distance, are unchecked. About a fifth of the library was added after this comparison: most of its magnets, ordered alloys and semimetals, every crystal of over 24 atoms, and those with Pr, Nd or a noble gas.", "properties": {"work of separation": {"bar": "missed, with an error in a change of 1.18 J/m², against a bar of 0.45 and 1.44 for predicting no change", "least_change_taken_as_resolved": "1.45 J/m²"}, "contact potential": {"bar": "missed, with an error in a change of 0.41 eV, against a bar of 0.30 and 0.82 for predicting no change", "least_change_taken_as_resolved": "0.45 eV"}}}, "warnings": ["MoO₂ is taken to have no magnetic order, and so has no spin here, whether or not r²SCAN would give it a moment.", "Nothing tests how far the two crystals would react in time, or whether this interface could be grown. Other faces, endings or oxygen contents can give very different values."], "substrate": {"formula": "HfN", "space_group": "Fm-3m", "lattice_lengths_A": [4.514, 4.514, 4.514], "face": "(100)", "cells_in_the_ending": 1, "outer_planes_before_relaxing": "HfN, HfN at 2.3 Å", "on_the_relaxed_bare_face": "each element's outermost atom lies at a depth of 0.0 Å for N and 0.1 Å for Hf", "bare_work_function_eV": 2.2}, "film": {"formula": "MoO2", "space_group": "P4_2/mnm", "lattice_lengths_A": [4.912, 4.912, 2.706], "face": "(001)", "cells_in_the_ending": 1, "outer_planes_before_relaxing": "MoO₂, MoO₂ at 1.4 Å, MoO₂ at 2.7 Å", "on_the_relaxed_bare_face": "each element's outermost atom lies at a depth of 0.0 Å for O and 0.2 Å for Mo", "note": "The lattice lengths are the unstrained crystal's, and the bare levels the strained film's.", "bare_work_function_eV": 4.58}, "fit": "2 cells of MoO₂(001) on 5 of HfN(100), with [1-10] along [01-3], in 50.9 Å² and 114 atoms; the film is strained by +2.8% and +2.8% in the plane and −1.5% along its normal", "values": {"work_of_separation_J_per_m2": 2.92, "shortest_distance_across_A": 2.08, "contact_potential_eV": 2.39}, "standard_errors": {}, "definitions": {"work_of_separation_J_per_m2": "The energy to part the interface into two relaxed slabs, with the film still strained.", "shortest_distance_across_A": "The shortest distance between an atom of the substrate and one of the film.", "contact_potential_eV": "The film's work function less the substrate's, on the bare faces that join."}, "search": ["the learned potential PET-MAD, with D3's dispersion, relaxed 32 placings, and has a work of separation of 2.59 J/m² for this one", "HfN ends, before relaxing and in one cell of its face, in HfN, HfN at 2.3 Å", "MoO₂ ends, before relaxing and in one cell of its face, in MoO₂, MoO₂ at 1.4 Å, MoO₂ at 2.7 Å"], "other_endings": [], "bonding": "shortest distance across 2.08 Å (O–Hf, the film's atom first); contacts within 1.17 times their covalent radii and 0.7 Å of both atoms' shortest: O–Hf 15.7 per nm² at 2.08–2.26 Å, Mo–N 3.9 per nm² at 2.41–2.42 Å, Mo–Hf 3.9 per nm² at 2.58 Å", "structure": {"cell_A": [[3.192, 6.384, 0.0], [-6.384, 3.192, 0.0], [0.0, 0.0, 38.4]], "symbols": "Hf N Hf N Hf N Hf N Hf N Hf N Hf N Hf N Hf N Hf N Hf N Hf N Hf N Hf N Hf N Hf N Hf N Hf N Hf N Hf N Hf N Hf N Hf N Hf N Hf N Hf N Hf N Hf N Hf N Hf N Mo O O Mo O O Mo O O Mo O O Mo O O Mo O O Mo O O Mo O O Mo O O Mo O O Mo O O Mo O O Mo O O Mo O O Mo O O Mo O O Mo O O Mo O O", "substrate_atoms": 60, "positions_from_the_learned_potential_A": [[-1.59, 4.79, 7.32], [-3.19, 3.19, 7.12], [-3.19, 3.19, 9.48], [-1.59, 4.79, 9.46], [-1.6, 4.79, 11.74], [-3.19, 3.19, 11.74], [-3.2, 3.2, 13.98], [-1.59, 4.79, 13.97], [-1.63, 4.8, 16.23], [-3.2, 3.2, 16.33], [-3.15, 3.28, 18.92], [-1.6, 4.79, 18.34], [-1.59, 7.98, 7.32], [-3.19, 6.38, 7.12], [-3.19, 6.38, 9.48], [-1.59, 7.98, 9.46], [-1.6, 7.98, 11.74], [-3.19, 6.38, 11.74], [-3.19, 6.38, 13.99], [-1.59, 7.98, 14.01], [-1.59, 8.01, 16.3], [-3.19, 6.38, 16.35], [-3.19, 6.38, 18.83], [-1.49, 8.06, 18.48], [-4.78, 4.79, 7.32], [-6.38, 3.19, 7.12], [-6.38, 3.19, 9.48], [-4.78, 4.79, 9.46], [-4.79, 4.79, 11.74], [0.0, 0.0, 11.74], [-6.38, 3.19, 13.98], [-4.79, 4.79, 14.01], [-4.8, 4.76, 16.3], [-3.19, 9.57, 16.32], [3.15, 6.29, 18.94], [-4.9, 4.71, 18.49], [1.6, 4.79, 7.32], [0.01, 3.19, 7.12], [0.0, 3.19, 9.48], [1.6, 4.79, 9.46], [1.6, 4.79, 11.74], [-0.0, 3.19, 11.74], [-0.0, 3.19, 13.98], [1.59, 4.79, 13.97], [1.62, 4.78, 16.23], [-0.0, 3.19, 16.29], [-0.08, 3.23, 18.61], [1.6, 4.79, 18.34], [-1.59, 1.6, 7.32], [0.01, 6.38, 7.12], [0.0, 6.38, 9.48], [-1.59, 1.6, 9.46], [-1.6, 1.6, 11.74], [-0.0, 6.38, 11.74], [-0.0, 6.39, 13.98], [-1.6, 1.6, 13.98], [-1.6, 1.59, 16.26], [-0.0, 6.39, 16.28], [0.07, 6.34, 18.6], [-1.6, 1.59, 18.4], [0.8, 2.38, 31.04], [-0.86, 3.21, 31.27], [-3.93, 4.75, 31.28], [-2.39, 3.98, 29.94], [-3.28, 2.2, 29.94], [-1.51, 5.75, 29.94], [0.8, 2.38, 28.62], [-0.99, 3.27, 28.65], [-3.8, 4.68, 28.65], [-2.39, 3.98, 27.44], [-3.29, 2.17, 27.27], [-1.49, 5.78, 27.27], [0.8, 2.38, 25.88], [-0.99, 3.28, 25.88], [-3.8, 4.67, 25.88], [-2.38, 3.92, 24.43], [-3.3, 2.19, 24.52], [-1.52, 5.73, 24.56], [0.91, 2.41, 23.41], [-0.92, 3.15, 23.19], [-3.77, 4.6, 23.12], [-2.17, 4.03, 21.94], [-3.25, 2.57, 20.9], [-1.5, 5.83, 21.99], [1.08, 2.27, 20.73], [-0.67, 3.36, 20.57], [-3.31, 4.96, 20.41], [-0.8, 7.17, 31.04], [-2.46, 8.0, 31.27], [0.86, 6.34, 31.28], [2.4, 5.57, 29.94], [1.51, 3.8, 29.94], [0.09, 0.96, 29.94], [-0.8, 7.17, 28.62], [-2.58, 8.06, 28.65], [0.99, 6.27, 28.65], [2.4, 5.57, 27.44], [1.5, 3.77, 27.27], [0.1, 0.99, 27.27], [-0.79, 7.17, 25.88], [-2.59, 8.07, 25.88], [0.99, 6.27, 25.88], [2.38, 5.64, 24.44], [1.52, 3.82, 24.56], [0.12, 0.97, 24.52], [-0.9, 7.15, 23.41], [-2.62, 8.14, 23.13], [0.92, 6.39, 23.2], [2.18, 5.53, 21.94], [1.5, 3.72, 21.98], [0.05, 0.62, 20.92], [-1.07, 7.3, 20.75], [-3.06, 7.79, 20.42], [0.67, 6.2, 20.57]], "relaxed_positions_A": [[-1.59, 4.79, 7.32], [-3.19, 3.19, 7.12], [-3.19, 3.19, 9.48], [-1.59, 4.79, 9.46], [-1.6, 4.79, 11.74], [-3.19, 3.19, 11.74], [-3.2, 3.2, 14.02], [-1.6, 4.78, 13.97], [-1.63, 4.8, 16.26], [-3.2, 3.2, 16.32], [-3.16, 3.27, 19.02], [-1.62, 4.79, 18.38], [-1.59, 7.98, 7.32], [-3.19, 6.38, 7.12], [-3.19, 6.38, 9.48], [-1.59, 7.98, 9.46], [-1.6, 7.98, 11.74], [-3.19, 6.38, 11.74], [-3.19, 6.38, 14.04], [-1.59, 7.98, 14.0], [-1.58, 8.01, 16.33], [-3.19, 6.38, 16.39], [-3.19, 6.38, 18.84], [-1.5, 8.09, 18.52], [-4.78, 4.79, 7.32], [-6.38, 3.19, 7.12], [-6.38, 3.19, 9.48], [-4.78, 4.79, 9.46], [-4.79, 4.79, 11.74], [0.0, 0.0, 11.74], [-6.38, 3.19, 14.02], [-4.79, 4.78, 14.0], [-4.8, 4.76, 16.33], [-3.19, 9.57, 16.32], [3.16, 6.31, 19.02], [-4.89, 4.68, 18.52], [1.6, 4.79, 7.32], [0.01, 3.19, 7.12], [0.0, 3.19, 9.48], [1.6, 4.79, 9.46], [1.6, 4.79, 11.74], [0.0, 3.19, 11.74], [0.0, 3.19, 14.03], [1.59, 4.79, 13.97], [1.63, 4.77, 16.26], [-0.0, 3.19, 16.31], [-0.09, 3.21, 18.61], [1.62, 4.78, 18.38], [-1.59, 1.6, 7.32], [0.01, 6.38, 7.12], [0.0, 6.38, 9.48], [-1.59, 1.6, 9.46], [-1.6, 1.6, 11.74], [0.0, 6.38, 11.74], [-0.0, 6.39, 14.03], [-1.6, 1.6, 13.97], [-1.6, 1.6, 16.27], [0.0, 6.39, 16.31], [0.09, 6.36, 18.61], [-1.6, 1.59, 18.43], [0.8, 2.39, 31.07], [-0.86, 3.22, 31.3], [-3.93, 4.76, 31.31], [-2.39, 3.98, 29.97], [-3.28, 2.21, 29.96], [-1.51, 5.76, 29.97], [0.8, 2.39, 28.65], [-0.99, 3.28, 28.68], [-3.8, 4.68, 28.68], [-2.39, 3.98, 27.47], [-3.29, 2.18, 27.3], [-1.49, 5.79, 27.3], [0.8, 2.39, 25.91], [-0.99, 3.29, 25.91], [-3.8, 4.68, 25.91], [-2.39, 3.91, 24.47], [-3.31, 2.2, 24.61], [-1.5, 5.74, 24.61], [0.88, 2.42, 23.47], [-0.93, 3.17, 23.25], [-3.77, 4.66, 23.18], [-2.19, 4.06, 22.0], [-3.29, 2.57, 20.98], [-1.43, 5.81, 22.04], [1.05, 2.32, 20.74], [-0.72, 3.37, 20.6], [-3.33, 4.98, 20.47], [-0.8, 7.18, 31.07], [-2.46, 8.01, 31.3], [0.86, 6.35, 31.31], [2.4, 5.58, 29.97], [1.51, 3.8, 29.96], [0.09, 0.97, 29.97], [-0.8, 7.17, 28.65], [-2.58, 8.07, 28.68], [0.99, 6.28, 28.68], [2.4, 5.58, 27.47], [1.5, 3.77, 27.3], [0.1, 1.0, 27.3], [-0.79, 7.18, 25.91], [-2.59, 8.08, 25.91], [0.99, 6.28, 25.91], [2.4, 5.65, 24.47], [1.5, 3.83, 24.61], [0.12, 0.98, 24.61], [-0.88, 7.15, 23.46], [-2.61, 8.1, 23.18], [0.94, 6.4, 23.25], [2.2, 5.51, 22.0], [1.44, 3.76, 22.04], [0.1, 0.62, 20.98], [-1.05, 7.26, 20.75], [-3.05, 7.78, 20.48], [0.72, 6.2, 20.6]], "largest_force_eV_per_A": 0.059}, "run_times": ["structure search with the learned potential PET-MAD and D3 (114 atoms): 229 s on 16 vCPUs (AMD EPYC).", "r²SCAN+rVV10 relaxation of a slab in our DFT code, 3 runs (54 to 114 atoms): 37 to 210 s each on 16 vCPUs (AMD EPYC, Intel Xeon).", "r²SCAN+rVV10 single point of a slab in our DFT code, 3 runs (54 to 114 atoms): 40 to 328 s each on 16 vCPUs (AMD EPYC)."]}